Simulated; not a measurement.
{"conductor": "Al2Sc (C15)", "space_group": "Fd-3m (227)", "shape": "a free-standing wire along [110]", "atoms_in_the_bare_cut's_repeat": "Al6Sc3", "nominal_diameter_nm_at_r²SCAN's_lattice": 0.62, "series": ["The wires of Al2Sc (C15) along [110]"], "about": "The ballistic conductance counts the channels that are open along the current, with the atoms at rest. It's the most that this perfect periodic structure could pass, with ideal contacts, and isn't a resistivity: a real line conducts far less once it's longer than a mean free path, and roughness can scatter its surface's states most.", "method": "Plane-wave PAW DFT in VASP, in r²SCAN, PBEsol and RPBE, at 450 eV, with the datasets Al and Sc_sv, about 11 Å of vacuum and no dipole correction. The structure is r²SCAN's, and in PBEsol and RPBE it's scaled evenly to that method's own bulk volume, without being relaxed again. The self-consistent run, which gives the work function, has a Gaussian smearing of 0.06 eV, and k-points that span 60 Å or more. In its fixed potential we took the bands and their slopes at 48 k-points in r²SCAN, on a mesh that is 4 times as fine near the Fermi level. Our own script then continued each level linearly across its cell of that mesh, found the chemical potential at 300 K, and averaged the number of open channels over the electrons' energies. The bulk's values are calculated likewise, along the same direction. The nominal diameter and cross-section are those of a cylinder that holds the conductor's atoms at the bulk's mean volume for an atom. The excess energy is at 0 K, over as much of the bulk crystal as its atoms make. 1 fΩ m² is 10⁻¹⁵ Ω m², and one quantum is 77.5 µS.", "structure_found_by": "Of the round cuts of about this diameter through the crystal, we took the one that breaks the fewest bonds for its girth and keeps near the formula, by a count of bonds and not by DFT. It keeps r²SCAN's bulk lattice along its axis, in the shortest repeat. PBEsol relaxed all its atoms, both as cut and from a shaken start with no symmetry. The shaken one ended no lower, to within 5 meV, so r²SCAN then relaxed the other. Longer repeats and other packings weren't searched, so it needn't be the lowest form, and a real wire might reconstruct or break up. r²SCAN's relaxation has 0.1 eV of smearing, and k-points that span 80 Å or more. With those it also tried a start with parallel moments and one with mixed signs. The cell is 0.057 eV lower with moments, so it was relaxed again with them, and the other methods start from those. Each method's final run also started from larger moments, whose state is taken, with no further relaxation, if it's over 3 meV lower. r²SCAN was also searched again with its final run's settings, from parallel and mixed moments, and the lowest settled state is taken if it's over 3 meV lower, in that method alone and with no further relaxation. Another magnetic order may be lower still.", "tests": "Our sums gave free electrons' exact conductance within 1% in one, two and three dimensions, but they can miscount at a node or a small gap, usually upwards, unless the mesh there is very fine. Several metals' bulk conductances are within about 1% of those that a second code, our DFT code, gave by another method, and CoSi's and CuAl2's within 3%. A finer mesh moved most tested bulks' by at most about 1%. In six wires, of Cu, Ru, Mo, NiAl, CoSi and NbAs, a cutoff of 600 eV, 5 Å more vacuum or denser k-points in the self-consistent run moved r²SCAN's conductance by at most 1.3%, its excess energy by 0.2% and its work function by 0.09 eV (2%). Two other settings matter more. ", "lab_check": "The conductance hasn't been checked against measurements. The work functions missed our check, on 24 clean faces of ten elements, in films of 1.5 nm or more, against Derry, Kern and Worth's recommended values (as arXiv:1902.07811 quotes them). On average r²SCAN's were 0.28 eV (5.9%) off, PBEsol's 0.20 eV (4.2%) and RPBE's 0.41 eV (8.7%), mostly too low, where our mark was 5%. Their changes between faces were 38 to 43% off, against a mark of 35%, though about 89% had the right sign.", "doubts": ["Some of these results are doubtful; see the notes after them."], "results": {"r²SCAN": {"ballistic_conductance_along": {"[110]": {"in_quanta_of_2e2_over_h": 0.212, "per_area_of_the_cross_section_per_fOhm_m2": 0.0542, "the_bulk's_per_fOhm_m2": 0.544, "over_the_bulk's": 0.0997, "quanta_with_the_chemical_potential_shifted_by_eV": {"-0.2": 1.56, "-0.1": 1.33, "+0.1": 0.874, "+0.2": 1.38}, "conductivity_over_the_bulk's_if_all_states_had_one_lifetime": 0.0409}}, "gap_eV": 0.12, "density_of_states_at_the_chemical_potential_per_eV_and_atom_of_the_conductor": 0.126, "the_bulk's_density_of_states": 0.564, "work_function_eV": 3.52, "excess_energy_eV_per_atom": 1.216, "excess_energy_per_nominal_surface_J_m2": 1.68, "moments_in_the_atoms'_spheres_muB": {"least": -0.02, "most": 0.49, "sum": 0.73}}, "PBEsol": {"lengths_scaled_by": 0.9965, "ballistic_conductance_along": {"[110]": {"in_quanta_of_2e2_over_h": 2.06, "per_area_of_the_cross_section_per_fOhm_m2": 0.53, "the_bulk's_per_fOhm_m2": 0.545, "over_the_bulk's": 0.973, "quanta_with_the_chemical_potential_shifted_by_eV": {"-0.2": 2.4, "-0.1": 3.02, "+0.1": 1.59, "+0.2": 0.696}, "percent_in_the_up_spin": 50, "conductivity_over_the_bulk's_if_all_states_had_one_lifetime": 0.69}}, "density_of_states_at_the_chemical_potential_per_eV_and_atom_of_the_conductor": 0.771, "the_bulk's_density_of_states": 0.627, "work_function_eV": 3.59, "excess_energy_eV_per_atom": 1.227, "excess_energy_per_nominal_surface_J_m2": 1.71, "moments_in_the_atoms'_spheres_muB": {"least": 0.0, "most": 0.05, "sum": 0.09}}, "RPBE": {"lengths_scaled_by": 1.0119, "ballistic_conductance_along": {"[110]": {"in_quanta_of_2e2_over_h": 1.71, "per_area_of_the_cross_section_per_fOhm_m2": 0.428, "the_bulk's_per_fOhm_m2": 0.533, "over_the_bulk's": 0.802, "quanta_with_the_chemical_potential_shifted_by_eV": {"-0.2": 1.79, "-0.1": 2.3, "+0.1": 1.04, "+0.2": 1.2}, "percent_in_the_up_spin": 17, "conductivity_over_the_bulk's_if_all_states_had_one_lifetime": 0.508}}, "density_of_states_at_the_chemical_potential_per_eV_and_atom_of_the_conductor": 0.695, "the_bulk's_density_of_states": 0.631, "work_function_eV": 3.47, "excess_energy_eV_per_atom": 1.053, "excess_energy_per_nominal_surface_J_m2": 1.42, "moments_in_the_atoms'_spheres_muB": {"least": -0.01, "most": 0.34, "sum": 0.62}}}, "agreement_on_the_conductance_per_area": {"[110]": {"range_across_methods_as_percent_of_their_mean": 141, "it_is": "within 3% of the bulk's in at least one method"}}, "inside_the_wire": {"about": "In r²SCAN.", "a_bond_joins_atoms_of_the_ideal_cut_within_A": 3.76, "percent_of_the_bulk's_bonds_lost": 47, "mean_change_in_a_bond's_length_percent": -3.1, "widest_distance_across_between_nuclei_A": 4.6, "percent_of_atoms_that_lost_a_bond": 100}, "structure_in_r²SCAN": {"repeat_A": [[5.3436, 0.0, 0.0]], "currents'_directions": {"[110]": [1.0, 0.0, 0.0]}, "atoms_A": [["Sc", 0.0, 4.911, 6.648], ["Al", 2.672, 3.414, 7.315], ["Sc", 2.672, 6.365, 7.778], ["Al", 2.672, 5.18, 5.289], ["Al", 4.053, 4.457, 9.329], ["Al", 1.29, 4.457, 9.329], ["Al", 1.341, 2.836, 5.063], ["Al", 4.002, 2.836, 5.063], ["Sc", 0.0, 2.218, 7.71]], "their_moments_muB": [0.23, 0.0, 0.02, -0.01, 0.0, 0.0, 0.0, 0.0, 0.48]}, "notes_on_the_results": {"doubts": ["It has moments in r²SCAN, unlike the bulk in these runs. r²SCAN tends to overestimate a metal's moments, so they may be too large or spurious.", "The methods differ by over half on the largest moment, which is part of their spread.", "In r²SCAN it has a gap, so only thermal carriers conduct, and their number is very unsure, as these functionals usually underestimate gaps. The work function is then counted from within that gap."]}, "run_times": ["r²SCAN relaxation of a bulk crystal, in VASP, 2 runs (6 atoms): 50 to 64 s each on 16 vCPUs (AMD EPYC, Intel Xeon).", "r²SCAN bands of a bulk crystal, in VASP (6 atoms): 195 s on 32 vCPUs (AMD EPYC).", "PBEsol relaxation of a bulk crystal, in VASP, 2 runs (6 atoms): 15 to 39 s each on 16 vCPUs (AMD EPYC, Intel Xeon).", "PBEsol bands of a bulk crystal, in VASP (6 atoms): 81 s on 32 vCPUs (AMD EPYC).", "RPBE relaxation of a bulk crystal, in VASP, 2 runs (6 atoms): 19 to 61 s each on 16 vCPUs (Intel Xeon).", "RPBE bands of a bulk crystal, in VASP (6 atoms): 93 s on 32 vCPUs (AMD EPYC).", "PBEsol relaxation of a wire, in VASP, 2 runs (9 atoms): 111 to 142 s each on 16 vCPUs (AMD EPYC).", "r²SCAN relaxation of a wire, in VASP, 2 runs (9 atoms): 334 to 640 s each on 16 vCPUs (AMD EPYC).", "r²SCAN single point of a wire, in VASP, 5 runs (9 atoms): 207 to 1,144 s each on 16 vCPUs (AMD EPYC, Intel Xeon).", "r²SCAN bands of a wire, in VASP (9 atoms): 1,224 s on 16 vCPUs (AMD EPYC).", "r²SCAN single point of a bulk crystal, in VASP (6 atoms): 273 s on 16 vCPUs (Intel Xeon).", "PBEsol bands of a wire, in VASP (9 atoms): 548 s on 16 vCPUs (AMD EPYC).", "PBEsol single point of a wire, in VASP (9 atoms): 71 s on 16 vCPUs (AMD EPYC).", "PBEsol single point of a bulk crystal, in VASP (6 atoms): 105 s on 16 vCPUs (Intel Xeon).", "RPBE bands of a wire, in VASP (9 atoms): 680 s on 16 vCPUs (Intel Xeon).", "RPBE single point of a wire, in VASP (9 atoms): 90 s on 16 vCPUs (AMD EPYC).", "RPBE single point of a bulk crystal, in VASP (6 atoms): 98 s on 16 vCPUs (AMD EPYC)."]}